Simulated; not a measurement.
{"formula": "YbPb", "space_group": "P4/mmm", "property": "surface energy and work function", "of": {"face": "(0 0 1)", "termination": "half a plane of Yb, with Pb at 2.22 Å beneath it as cut"}, "method": {"name": "r²SCAN on a slab", "program": "dft", "known_error": "In our r²SCAN tests, work functions were 0.2 eV too low on average and up to 0.7 (37 faces of 16 crystals), and five elements' mean surface energies within 21% of measurement; compounds' are untested."}, "notes": ["The surface stress is rough: in our test on one face of a metal, it went from 0.8 to 1.9 N/m with the mesh and the thickness.", "The cut leaves half of one plane on each side, and a face that ends in a whole plane can have very different values.", "The cut breaks 31.4 Yb–Pb (3.36 Å) and 7.8 Yb–Yb (3.57 Å) bonds per nm², for the two new faces together.", "The slab is bare and stoichiometric. A learned potential (PET-OMat) chose its cut and starting positions, from which r²SCAN relaxed it. A reconstruction may have been missed, and no other thickness was tried.", "The values leave out spin–orbit coupling.", "The remaining notes are on the crystal's structure and ground state.", "r²SCAN binds trivalent Yb too weakly, by about 0.6 eV for each Yb atom beyond its usual error, and divalent YbCl₂ by 0.4, in our tests against measurement. It also puts Yb's filled 4f levels too high, which narrows the gap of a compound of divalent Yb or closes it."], "caution": "The crystal's structure or ground state is in some doubt; see the notes after the results.", "values": {"surface_energy_J_per_m2": 1.01, "work_function_eV": 2.66, "tensile_surface_stress_averaged_over_directions_N_per_m": -0.4, "outer_atoms_move_out_from_slab_middle_A": {"Yb": -0.49}}, "structure": {"cell": {"a": 3.571, "c": 4.44}, "sites": [["Yb", "1a", 0, 0, 0], ["Pb", "1d", 0.5, 0.5, 0.5]], "relaxed_in": "r²SCAN", "starting_structure": "a measured one from the Crystallography Open Database", "slab": {"atoms": 16, "thickness_A": 17.8, "surface_cell": {"a": 3.57, "b": 7.14, "gamma": 90.0}}}, "ground_state": {"method": "r²SCAN", "program": "dft", "energy_above_hull_meV_per_atom": 0, "magnetic_order": "none"}, "notes_on_the_results": {"notes": ["Another cut of this face gives 1.22 J/m², as the mean of its two sides.", "The remaining notes are on the crystal's structure and ground state.", "Learned potentials relaxed some other structures of this formula and put them higher, and DFT didn't calculate them, so one may still be lower.", "Spin–orbit coupling takes the ground state's density of states at the Fermi level from 0.65 to 1.14 per eV per atom. So large a change may come from a sharp peak, and is then unreliable."]}, "run_times": {"this_property": ["The learned potential PET-OMat, first guess at the structure, which DFT may not use (2 atoms): 11 s on 4 vCPUs (AMD EPYC).", "The learned potential PET-OMat, screening and relaxations of candidate slabs, 3 runs (at most 112 atoms): from 22 s (1 face) to 47 s (12 faces) on 16 vCPUs (AMD EPYC), summing to 92 s.", "r²SCAN relaxation in a fixed cell, 5 runs (cell with vacuum): from 12 s (8 atoms, 121 k-points, 4 steps) to 29 s (16 atoms, 66 k-points, 5 steps) on 16 vCPUs (AMD EPYC), summing to 1.9 min.", "r²SCAN single point, 4 runs (cell with vacuum): from 26 s (12 atoms, 160 k-points) to 30 s (16 atoms, 112 k-points) on 16 vCPUs (AMD EPYC), summing to 1.8 min.", "r²SCAN single point, 6 runs: from 12 s (2 atoms, 3,840 k-points) to 43 s (8 atoms, 256 k-points, cell with vacuum) on 4 vCPUs (AMD EPYC), summing to 2.9 min.", "Together these used 96 vCPU-minutes.", "These runs were for 5 cuts of its faces together."]}}